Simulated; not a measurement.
{"formula": "CoSb2O3Cl2", "space_group": "P-1", "property": "electric field gradients and quadrupole couplings", "method": {"name": "r²SCAN+U+rVV10 (U = 2.3 eV on Co)", "program": "dft", "known_error": "In our tests on 74 crystals, none a known magnet or with a U, 83 quadrupole couplings lay typically 10% from the measured ones, but small ones can be far off, and in four salts with nearly degenerate d orbitals Fe's Mössbauer splittings were mostly 1.6 to 3 times too large."}, "notes": ["The gradients are for atoms at rest. Vzz is the tensor's principal value of largest size. A coupling is the size of eQVzz/h, for the isotope's tabulated quadrupole moment Q (Stone, IAEA, INDC(NDS)-0833, 2021). A site's number counts its element's sites in the structure's order.", "Spin–orbit coupling is left out, which can move the gradients at and beside Sb. In our tests it moved some heavy elements' by next to nothing, and Bi's in Bi₂Se₃ by over half.", "The gradients are those of the magnetic state, whose order, uneven filling of the orbitals or slight distortion can give a site a gradient or an asymmetry that the structure's symmetry forbids. Where it makes a site's atoms differ, the largest is given. An NQR line leaves out the hyperfine field of that order, which would split it.", "The remaining notes are on the crystal's structure and ground state.", "In our tests on oxides, the gap in r²SCAN with a U missed measured ones by 0.5 eV on average, and was about as often too wide as too narrow.", "r²SCAN+U+rVV10 can choose the wrong magnetic order, or give one to a crystal that really has none."], "caution": "Some of these results are doubtful; see the notes after them.", "structure": {"cell": {"a": 5.261, "b": 7.364, "c": 7.969, "alpha": 90.9, "beta": 81.94, "gamma": 79.44}, "sites": [["Co", "2i", 0.0201, 0.4836, 0.2885], ["Sb", "2i", 0.3931, 0.7138, 0.9829], ["Sb", "2i", 0.4278, 0.7237, 0.5367], ["O", "2i", 0.2649, 0.4912, 0.4718], ["O", "2i", 0.2733, 0.6517, 0.7662], ["O", "2i", 0.2823, 0.4831, 0.081], ["Cl", "2i", 0.1556, 0.2035, 0.7629], ["Cl", "2i", 0.2564, 0.1371, 0.285]], "relaxed_in": "r²SCAN+U+rVV10 (U = 2.3 eV on Co)", "starting_structure": "a calculated one from the Open Quantum Materials Database"}, "values": {"sites": {"Co": {"Vzz_1e21_V_per_m2": -6.92, "asymmetry": 0.58, "isotope": "59Co", "quadrupole_coupling_size_MHz": 70.3, "highest_NQR_line_MHz": 14.5}, "Sb1": {"Vzz_1e21_V_per_m2": -40.3, "asymmetry": 0.25, "isotope": "121Sb", "quadrupole_coupling_size_MHz": 529, "highest_NQR_line_MHz": 157}, "Sb2": {"Vzz_1e21_V_per_m2": -36.0, "asymmetry": 0.15, "isotope": "121Sb", "quadrupole_coupling_size_MHz": 473, "highest_NQR_line_MHz": 141}, "O1": {"Vzz_1e21_V_per_m2": 5.44, "asymmetry": 0.84, "isotope": "17O", "quadrupole_coupling_size_MHz": 3.37, "highest_NQR_line_MHz": 0.915}, "O2": {"Vzz_1e21_V_per_m2": -9.55, "asymmetry": 0.63, "isotope": "17O", "quadrupole_coupling_size_MHz": 5.91, "highest_NQR_line_MHz": 1.66}, "O3": {"Vzz_1e21_V_per_m2": -7.88, "asymmetry": 0.69, "isotope": "17O", "quadrupole_coupling_size_MHz": 4.88, "highest_NQR_line_MHz": 1.36}, "Cl1": {"Vzz_1e21_V_per_m2": -4.44, "asymmetry": 0.97, "isotope": "35Cl", "quadrupole_coupling_size_MHz": 8.77, "highest_NQR_line_MHz": 5.03}, "Cl2": {"Vzz_1e21_V_per_m2": 5.38, "asymmetry": 0.25, "Vzz_axis": "towards a neighbouring Sb", "isotope": "35Cl", "quadrupole_coupling_size_MHz": 10.6, "highest_NQR_line_MHz": 5.37}}}, "ground_state": {"method": "r²SCAN+U+rVV10", "program": "dft", "energy_above_hull_meV_per_atom": 0, "magnetic_order": "antiferromagnetic"}, "notes_on_the_results": {"notes": ["By Löwdin's projections, Cl1's p orbital along the axis of Vzz holds 1.92 electrons, and the two across it 1.84 each on average; Cl2's p orbital along the axis of Vzz holds 1.75 electrons, and the two across it 1.87 each on average. These counts move charge from anions to cations, so they compare only between sites with like neighbours, and to about 0.03 electron. In our tests an imbalance of under 0.2 electron followed the gradient poorly.", "Where the asymmetry is near 1, Vzz's sign and axis say little.", "The remaining notes are on the crystal's structure and ground state.", "The electrons with a U may settle in several states, and this is the lowest that a search found in this cell."]}, "run_times": {"this_property": ["r²SCAN+U+rVV10 single point with electric field gradients (32 atoms, 72 k-points, spin-polarised): 3.1 min on 16 vCPUs (Intel Xeon).", "r²SCAN+U+rVV10 single point (32 atoms, 72 k-points, spin-polarised): 4.8 min on 16 vCPUs (Intel Xeon).", "Together these used 2.1 vCPU-hours."]}}